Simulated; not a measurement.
{"title": "Selective deposition: binding and first reactions of Hacac [acetylacetone (enol)] on amorphous WO₃ with 4.1 OH per nm² (a model of tungsten's native oxide)", "notation": "A star marks what is bound to the surface. acac is acetylacetonato.", "series": [{"series": "Selective deposition: Hacac [acetylacetone (enol)] on each surface", "what_changes": "the surface"}, {"series": "Selective deposition: each inhibitor on amorphous WO₃ with 4.1 OH per nm² (a model of tungsten's native oxide)", "what_changes": "the inhibitor"}], "method": {"slab": "The slab is a free film of fixed area, which a learned potential quenched from the melt, gave three split water molecules on top, and annealed. r²SCAN+rVV10 then relaxed it, and found no lower form in three anneals of 2 ps from 700 K. Its lower part is held, and its back is bare. For this record DFT relaxed all but the 41 held atoms of the slab's 105 (W₂₄H₆O₇₅), in a periodic cell of 13.00 by 13.00 Å at 120° (1.46 nm²) that is 32.5 Å high.", "dft": "Plane-wave PAW DFT, with a cutoff of 540 eV (around which the plane waves fade out), the Γ point alone, Gaussian smearing of 0.01 eV and a dipole correction. Each gas is one molecule in a box, at the same cutoff. Structures were converged on r²SCAN+rVV10's own forces, to 0.03 eV/Å unless a doubt says otherwise, by our optimiser, in which a learned potential only chooses the next point. Each energy is then a single point with a search for lower electronic states, magnetic ones included. The values in HSE06-D3(BJ), optB88-vdW, rev-vdW-DF2 and ωB97M-V are such single points on r²SCAN+rVV10's structures, and not those methods' own minima or saddles.", "search_for_poses": "Poses of the whole molecule were proposed by the learned potential PET-MAD-S 1.6.0 and another learned potential, from 240 starts and by brief heating. DFT relaxed 7 of the lowest. The bound state is the lowest that stayed whole, of those and of the reactions' own starts, and a lower one may exist.", "search_for_reactions": "The sorts of reaction were chosen by rule, from the molecule's groups and the face's sites. Each was searched with the potential PET-MAD (PET-MAD-S 1.6, learned from r²SCAN without spin), with D3(BJ) added, from many docked starts at a few sites of each kind and from the lowest poses, by climbing from half-made bonds and by driving them. A second search with a learned potential proposed further paths. DFT followed the likeliest paths of the likeliest sorts, going by their tops and by how firmly their products are held. A product is its own path's, where one was joined, and a lower one may lie at another site. A saddle has a negative curvature in DFT, and was followed down on both sides. No barrier was searched for between the gas, the bound state and a path's own start. A lower path, or another reaction altogether, may exist.", "warnings": "The optimiser's points go through the program's interface for dynamics, which can warn of a trajectory's energy whenever the search jumps to an unrelated structure. A real change of electronic state at a given structure shows against its single point, and is then listed as a doubt.", "states": "All of these are r²SCAN+rVV10's, unless a key names another method. An atom's number is its place in the cell, and a bonded neighbour is any atom within about 1.3 times the sum of the covalent radii, which at a saddle can be a mere contact. Energies count from the surface before the step, with any arriving gas far away. An imaginary wavenumber is from DFT's curvature along a direction that the optimiser's model gave, so its size is a lower limit. A slab's gap and edges are those of the whole thin slab at its k-points, surface states and underside included, so they aren't the material's own. Where a molecule has no bound empty level, its LUMO is a state of its box. The dipole is the whole cell's, and is positive where its positive end is on top. Positions are those of the molecule and the atoms that hold it, with the vacuum along +z."}, "known_errors": ["This method's transition states missed our check against measurements: r²SCAN+rVV10 put 18 of 19, mostly of small molecules on silicon and metals, lower against the gas than experiments do, and was off by 0.38 eV on average (76% of their mean size, or 3.7 decades in a rate at 250 °C), and rev-vdW-DF2 by 0.30 eV (59%). A second check judged r²SCAN+rVV10's mean errors by pass marks that we fixed beforehand. Its measurements are mostly of small molecules, and its desorptions mostly of weakly bound ones, near 200 K. The 55 free-energy barriers to desorption from metals were 22% off, mostly too high, which passes, but is no better than guessing one value for all (rev-vdW-DF2 was 30% off, mostly too low, and misses). Without Au and Ag r²SCAN+rVV10's error is 32%, which would miss. The 31 on bare oxides and graphite were 18% off, which passes (rev-vdW-DF2 was 29% off, and misses). The 20 prefactors of desorption were 1.5 decades off, mostly too high, which only just passes, but is no better than guessing one value for all. The 16 free-energy barriers to a first reaction on metals were 26% off, mostly too low, which misses (rev-vdW-DF2 was 26% off, mostly too low, and misses). The 14 free-energy barriers to a layer's decomposition on metals were 51% off, mostly too high, which misses, and is no better than guessing one value for all (rev-vdW-DF2 was 50% off, and misses). The worst was four times too high, in a perfect layer that left its fragments no free site, and 3 more layers gave no value. The 10 chances that a precursor reacts at a collision were 4.2 decades off, too high in 8, which misses, and is no better than guessing one value for all (rev-vdW-DF2 was 4.0 decades off, too high in 8, and misses). About half of those references are our estimates from the dose that saturates a face, whereas the calculation is for its best site. The 12 chances that H₂ or CH₄ reacts at a collision with a metal were 1.6 decades off, too high in 12, which passes (rev-vdW-DF2 was 1.0 decades off, too high in 10, and passes). The 43 full layers' densities were 27% off, which misses. On metals the outcome was right for 42 of 43 molecules that react on heating, and 18 of 27 that leave whole, which misses. Another 5 of its slowest cases hadn't ended. No rate was checked for a precursor of Mo, Ru or Hf, on a native oxide, or for any precursor on a layer.", "In r²SCAN+rVV10, 39 bound states moved by 0.02 eV on average (1% of the binding), and by 0.2 eV at most. The tops of 34 fastest reactions moved by 0.11 eV (11% of the barrier): four were lower by 0.1 to 0.5 eV, and three were higher, the worst by 0.8 and 1.2 eV. Once a slower reaction's top fell by 0.5 eV, which made it the fastest. Both searches share their potentials and their rules for sites, so they can miss the same path.", "Outside the rates, energies are electronic ones, extrapolated to no smearing, with no zero-point, thermal or entropy terms and no spin–orbit coupling. They hold for this slab and coverage, and the slab's size wasn't varied for this case.", "The face is one ideal slab, without steps, defects or impurities other than any that its description names, and it carries one such molecule in each cell.", "These are calculated steps on ideal slabs, and no forecast of whether or where a film grows, even where the methods agree. A rule that we built on such steps called 22 of 50 published cases of selective deposition rightly (44%), where always saying “no selectivity” gets 25."], "doubts": ["This is one patch of 1.5 nm² of one glass, whose sites differ from each other and from other patches'. All of its W is W(VI), where a real native oxide has lower oxides and the metal beneath it, which can take or give electrons.", "Some of these results are doubtful; see the notes after them."], "binding": {"value": {"quantity": "adsorption energy, which is negative where it binds. With its sign turned it's the barrier to desorption, if none lies in the way of adsorption", "eV": {"r²SCAN+rVV10": -1.13, "HSE06-D3(BJ)": -1.07, "optB88-vdW": -1.18, "rev-vdW-DF2": -0.92, "ωB97M-V": -1.1}, "agreement": "The slab's 5 methods with dispersion agree on the sign, and span 0.26 eV, or 23% of r²SCAN+rVV10's value."}, "relaxed_poses_above_the_lowest_in_r²SCAN+rVV10_eV": "0.00, 0.02, 0.02, 0.03, 0.16, 0.18, 0.43. These are the relaxations' own energies, before any search for a lower magnetic state.", "held_by": "1 bond between its O and the face's W and 1 hydrogen bond between its H and the face's O", "shortest_distances_Å": {"its O to the face's W": 2.27, "its H to the face's O": 2.26}, "states": {"the surface alone": {"bonded_neighbours_Å": {"W29": "O74 1.69, O63 1.78, O26 1.82, O18 1.84"}, "bader_charges_e": {"W29": 2.98}, "gap_eV": {"r²SCAN+rVV10": 2.83, "HSE06-D3(BJ)": 3.83}, "band_edges_from_the_vacuum_eV": {"r²SCAN+rVV10": {"highest_filled": -8.19, "lowest_empty": -5.36}, "HSE06-D3(BJ)": {"highest_filled": -8.97, "lowest_empty": -5.14}}, "dipole_e_Å": 0.36}, "the free molecule": {"bonded_neighbours_Å": {"C107": "O108 1.25, C109 1.43, C106 1.50", "O108": "C107 1.25"}, "bader_charges_e": {"C107": 0.92, "O108": -1.2}, "homo_lumo_gap_eV": {"r²SCAN+rVV10": 4.08, "HSE06-D3(BJ)": 4.96}}, "the bound molecule": {"bonded_neighbours_Å": {"W29": "O74 1.70, O63 1.81, O18 1.84, O26 1.86, O108 2.27", "C107": "O108 1.28, C109 1.41, C106 1.49", "O108": "C107 1.28, W29 2.27"}, "bader_charges_e": {"W29": 3.03, "C107": 0.82, "O108": -1.23, "sum over the atoms from the gas": 0.11}, "gap_eV": {"r²SCAN+rVV10": 2.12, "HSE06-D3(BJ)": 2.85}, "dipole_e_Å": 0.92}}, "vibrations": {"method": "r²SCAN+rVV10, harmonic, with imaginary wavenumbers written as negative", "moving_atoms": "C5H8O2", "zero_point_energy_less_the_reactants_eV": 0.09, "wavenumbers_per_cm": [3217, 3162, 3160, 3152, 3109, 3095, 3044, 3031, 1631, 1554, 1491, 1476, 1458, 1450, 1434, 1397, 1372, 1363, 1257, 1202, 1049, 1033, 1030, 1024, 963, 945, 928, 804, 654, 636, 557, 535, 442, 387, 278, 256, 193, 174, 164, 149, 132, 118, 87, 72, 43]}, "positions_Å": "O18 0.20 -0.82 16.15; O26 2.95 -0.58 14.52; W29 1.87 -1.48 15.75; O63 1.60 -2.93 14.71; O74 2.61 -2.26 17.07; C106 4.82 -0.35 17.21; C107 3.71 0.64 17.33; O108 2.54 0.37 16.88; C109 3.94 1.86 17.99; C110 2.96 2.79 18.22; C111 3.17 4.06 18.96; O112 1.72 2.62 17.80; H113 5.77 0.11 17.50; H114 4.90 -0.72 16.19; H115 4.61 -1.20 17.85; H116 4.94 2.08 18.34; H117 2.66 3.98 19.93; H118 4.22 4.25 19.12; H119 2.71 4.89 18.43; H120 1.69 1.74 17.33"}, "notes_on_the_binding": ["HSE06-D3(BJ)'s values are less sure, since the program warned of the surface alone and the bound molecule (dispersion reference change)."], "reactions": [{"sort": "scission of its O–H bond", "equation": "Hacac → acac* + H*, by O–H scission", "outcome": "DFT joined no sound path from the reactants to the product. Nor did it find a saddle near the proposed top.", "doubts": ["Some of these results are doubtful; see the notes after them."], "values": [{"quantity": "barrier, from the bound molecule to the constrained top", "eV": {"r²SCAN+rVV10": 0.72, "HSE06-D3(BJ)": 0.84, "optB88-vdW": 0.68, "rev-vdW-DF2": 0.65, "ωB97M-V": 0.91}, "agreement": "The slab's 5 methods with dispersion span 0.26 eV, or 36% of r²SCAN+rVV10's value."}, {"quantity": "energy of the constrained top, from the reactants apart", "eV": {"r²SCAN+rVV10": -0.4, "HSE06-D3(BJ)": -0.23, "optB88-vdW": -0.5, "rev-vdW-DF2": -0.27, "ωB97M-V": -0.19}, "agreement": "The slab's 5 methods with dispersion agree on the sign, and span 0.31 eV, or 78% of r²SCAN+rVV10's value."}, {"quantity": "reaction energy with all the products on the surface, from the reactants apart", "eV": {"r²SCAN+rVV10": -1.33, "HSE06-D3(BJ)": -1.17, "optB88-vdW": -1.35, "rev-vdW-DF2": -1.09, "ωB97M-V": -1.26}, "agreement": "The slab's 5 methods with dispersion agree on the sign, and span 0.26 eV, or 20% of r²SCAN+rVV10's value."}], "notes": ["HSE06-D3(BJ)'s values are less sure, since the program warned of the surface before the step, the surface after the step and the constrained top (dispersion reference change)."], "states": [{"state": "the constrained top", "lengths_Å": {"H120–O74": 1.14, "O108–W29": 2.17, "O112–H120": 1.26, "O74–W29": 1.79}, "bonded_neighbours_Å": {"W29": "O63 1.78, O74 1.79, O18 1.83, O26 1.83, O108 2.17", "O74": "H120 1.14, W29 1.79", "O108": "C107 1.26, W29 2.17", "O112": "C110 1.30", "H120": "O74 1.14"}, "bader_charges_e": {"W29": 3.08, "O74": -1.05, "O108": -1.23, "O112": -1.24, "H120": 0.65}, "gap_eV": {"r²SCAN+rVV10": 1.74, "HSE06-D3(BJ)": 2.44}, "dipole_e_Å": 0.99}, {"state": "the surface after the step", "is": "a minimum", "energy_eV": -1.33, "lengths_Å": {"H120–O63": 0.98, "O112–W29": 2.03, "O112–H120": 2.47, "O63–W29": 2.36}, "bonded_neighbours_Å": {"W29": "O74 1.69, O26 1.84, O18 1.86, O112 2.03, O108 2.04, O63 2.36", "O63": "H120 0.98, W69 2.04, W29 2.36", "O112": "C110 1.29, W29 2.03", "H120": "O63 0.98"}, "bader_charges_e": {"W29": 3.08, "O63": -1.24, "O112": -1.2, "H120": 0.62, "sum over the atoms from the gas": 0.15}, "gap_eV": {"r²SCAN+rVV10": 2.25, "HSE06-D3(BJ)": 2.96}, "band_edges_from_the_vacuum_eV": {"r²SCAN+rVV10": {"highest_filled": -6.72, "lowest_empty": -4.47}, "HSE06-D3(BJ)": {"highest_filled": -7.22, "lowest_empty": -4.25}}, "dipole_e_Å": 1.07, "other_bonds_since_the_reactants": "W29–O108 formed"}], "positions_Å": {"the constrained top": "O18 -6.13 10.60 16.10; O26 -3.86 10.83 14.41; W29 -4.54 9.77 15.74; O63 -4.68 8.24 14.86; O74 -3.10 10.03 16.78; C106 -5.93 7.13 19.10; C107 -4.80 7.56 18.20; O108 -5.06 8.53 17.44; C109 -3.60 6.82 18.31; C110 -2.38 6.94 17.67; C111 -1.32 5.92 17.91; O112 -2.03 7.89 16.86; H113 -6.18 6.09 18.88; H114 -6.80 7.76 18.94; H115 -5.62 7.17 20.14; H116 -3.67 5.98 18.98; H117 -0.40 6.42 18.21; H118 -1.61 5.18 18.65; H119 -1.11 5.39 16.97; H120 -2.58 9.02 16.91", "the surface after the step": "O18 -6.16 10.47 15.91; O26 -3.63 10.72 14.53; W29 -4.35 10.13 16.13; O63 -4.75 8.12 14.95; O74 -3.96 11.41 17.16; C106 -0.80 8.06 17.58; C107 -2.26 8.21 17.32; O108 -2.60 9.17 16.54; C109 -3.18 7.40 17.97; C110 -4.52 7.78 18.10; C111 -5.45 6.99 18.95; O112 -4.99 8.84 17.56; H113 -0.59 8.57 18.53; H114 -0.21 8.52 16.80; H115 -0.53 7.01 17.71; H116 -2.83 6.55 18.52; H117 -6.45 7.43 18.92; H118 -5.50 5.96 18.58; H119 -5.09 6.96 19.97; H120 -5.58 7.84 15.38"}, "notes_on_the_results": {"doubts": ["Its top is no saddle, but a structure on the way that stands in for one, so it's rough."]}}, {"sort": "condensation of its O–H with the face's O–H group", "equation": "OH* + Hacac → acac* + H₂O", "reacting_bonds": {"where_the_path's_search_began": "at a W atom bonded to six O, beside an OH bonded to one W, with the acid's other O binding", "bonds_to_form": ["H120–O56", "W17–O108"], "bonds_to_break": ["O112–H120"], "bonds_free_to_break_or_stay": ["W73–O56"]}, "outcome": "One saddle was found on the path.", "doubts": ["Some of these results are doubtful; see the notes after them."], "values": [{"quantity": "barrier, from the bound molecule to the highest saddle", "eV": {"r²SCAN+rVV10": 1.38, "HSE06-D3(BJ)": 1.3, "optB88-vdW": 1.36, "rev-vdW-DF2": 1.3, "ωB97M-V": 1.44}, "agreement": "The slab's 5 methods with dispersion span 0.14 eV, or 10% of r²SCAN+rVV10's value."}, {"quantity": "energy of the highest saddle, from the reactants apart", "eV": {"r²SCAN+rVV10": 0.26, "HSE06-D3(BJ)": 0.23, "optB88-vdW": 0.18, "rev-vdW-DF2": 0.38, "ωB97M-V": 0.34}, "agreement": "The slab's 5 methods with dispersion agree on the sign, and span 0.20 eV, or 77% of r²SCAN+rVV10's value."}, {"quantity": "reaction energy with all the products on the surface, from the reactants apart", "eV": {"r²SCAN+rVV10": -0.03, "HSE06-D3(BJ)": -0.23, "optB88-vdW": -0.14, "rev-vdW-DF2": 0.08, "ωB97M-V": -0.06}, "agreement": "The slab's 5 methods with dispersion disagree on the sign, and span 0.31 eV."}, {"quantity": "reaction energy with the by-product in the gas, from the reactants apart", "eV": {"r²SCAN+rVV10": 0.74, "HSE06-D3(BJ)": 0.09, "optB88-vdW": 0.44, "rev-vdW-DF2": 0.65, "ωB97M-V": 0.48}, "agreement": "The slab's 5 methods with dispersion agree on the sign, and span 0.65 eV, or 88% of r²SCAN+rVV10's value."}, {"quantity": "desorption energy of the by-product, which includes the surface's relaxation afterwards, with no barrier searched for", "eV": {"r²SCAN+rVV10": 0.77, "HSE06-D3(BJ)": 0.33, "optB88-vdW": 0.59, "rev-vdW-DF2": 0.57, "ωB97M-V": 0.54}, "agreement": "The slab's 5 methods with dispersion agree on the sign, and span 0.44 eV, or 57% of r²SCAN+rVV10's value."}], "notes": ["HSE06-D3(BJ)'s values are less sure, since the program warned of the surface before the step, the path's start, the saddle, the path's end and the surface after the step (dispersion reference change)."], "states": [{"state": "the saddle", "is": "a saddle", "energy_eV": 0.26, "lengths_Å": {"H120–O56": 1.25, "W17–O108": 2.17, "O112–H120": 1.14, "W73–O56": 2.03}, "angles_deg": {"O112–H120–O56": 164, "W73–O56–H120": 112}, "imaginary_wavenumber_per_cm": 101, "bonded_neighbours_Å": {"W17": "O55 1.69, O79 1.83, O18 1.98, O14 2.03, O108 2.17, O23 2.19, O112 2.44", "O56": "H102 0.97, H120 1.25, W73 2.03", "W73": "O38 1.76, O8 1.82, O90 1.90, O7 1.95, O56 2.03, O79 2.04", "O108": "C107 1.27, W17 2.17", "O112": "H120 1.14, C110 1.31, W17 2.44", "H120": "O112 1.14, O56 1.25"}, "bader_charges_e": {"W17": 3.1, "O56": -1.24, "W73": 3.17, "O108": -1.19, "O112": -1.23, "H120": 0.67}, "gap_eV": {"r²SCAN+rVV10": 2.38, "HSE06-D3(BJ)": 3.13}, "dipole_e_Å": 1.11, "other_bonds_since_the_reactants": "W17–O42 parted"}, {"state": "the path's end", "is": "a minimum", "energy_eV": -0.03, "lengths_Å": {"H120–O56": 0.98, "W17–O108": 2.09, "O112–H120": 1.77, "W73–O56": 2.17}, "bonded_neighbours_Å": {"W17": "O55 1.70, O79 1.85, O18 1.95, O108 2.09, O112 2.12, O23 2.20, O14 2.27", "O56": "H120 0.98, H102 0.99, W73 2.17", "W73": "O38 1.78, O8 1.80, O90 1.87, O7 1.92, O79 2.06, O56 2.17", "O108": "C107 1.28, W17 2.09", "O112": "C110 1.29, W17 2.12", "H120": "O56 0.98"}, "bader_charges_e": {"W17": 3.09, "O56": -1.26, "W73": 3.14, "O108": -1.19, "O112": -1.21, "H120": 0.65}, "gap_eV": {"r²SCAN+rVV10": 2.27, "HSE06-D3(BJ)": 3.01}, "dipole_e_Å": 1.05, "other_bonds_since_the_reactants": "W17–O112 and O78–H105 formed, and O14–W17, W17–O42, O40–W41 and O54–H105 parted"}, {"state": "the surface after the step", "is": "a minimum", "lengths_Å": {"W17–O108": 2.01}, "bonded_neighbours_Å": {"W17": "O55 1.69, O79 1.86, O18 1.88, O108 2.01, O112 2.03, O23 2.23", "W73": "O8 1.70, O38 1.79, O90 1.93, O79 1.94, O7 1.95", "O108": "C107 1.30, W17 2.01", "O112": "C110 1.29, W17 2.03"}, "bader_charges_e": {"W17": 3.08, "W73": 3.04, "O108": -1.19, "O112": -1.2}, "gap_eV": {"r²SCAN+rVV10": 2.57, "HSE06-D3(BJ)": 3.3}, "band_edges_from_the_vacuum_eV": {"r²SCAN+rVV10": {"highest_filled": -7.3, "lowest_empty": -4.73}, "HSE06-D3(BJ)": {"highest_filled": -7.82, "lowest_empty": -4.52}}, "dipole_e_Å": 0.86, "other_bonds_since_the_reactants": "W17–O112 and O78–H105 formed, and O8–W69, O14–W17, W17–O42, O40–W41 and O54–H105 parted"}], "notes_on_the_results": {"doubts": ["By the path's end, O78–H105 formed, and O54–H105 parted too. The energies include that.", "By the surface after the step, O40–W41 parted too. The energies include that."]}}], "rates": {"about": "Rates are by transition-state theory, from each named method's energies on r²SCAN+rVV10's structures, with a value for each temperature. The spread is the range of the methods' logarithms. rev-vdW-DF2 and optB88-vdW are close kin, so their agreement shows little. Gases are ideal, with their translation, rigid rotation, symmetry number and spin. Calculated vibrations are r²SCAN+rVV10's harmonic ones, of the whole molecule and of the surface's light atoms that it engages. A small imaginary one counts as real, and any under 50 cm⁻¹ is raised to that. Estimated vibrations come from a rule of ours, which turns a gas's rigid motions into soft vibrations and is fitted to calculated ones, so their prefactors are only typical ones. On 919 calculated states, most of them outside that fit, it misses the free energy's thermal part by 12% on average (about 13-fold in a rate at 280 °C), and by far more with bulky ligands, so it's shifted to match a like calculated state where there is one. Every site is taken to cover 0.2 nm², to match the calculated one, to ignore its neighbours and to trap each molecule that strikes it while it's empty. Desorption follows from that by detailed balance. “At once” marks a constant over kT/h, about 10¹³ s⁻¹, where this theory fails and no spread is given. A reaction's rate is how fast an unreacted site is converted for good, if that were its only reaction. A product can fall back until its by-product leaves, or until a further step uses it up, which is assumed to take a second. Only the time that a site spends unreacted is counted, so a rate can exceed that step's. The rate includes the wait for a molecule, so it can't exceed the collisions, and methods that all reach that limit may still differ on the barrier. Tunnelling, other conformers and a weakly bound molecule's free gliding are left out, so the spread isn't the whole error. These are single steps on an ideal face, and not rates of growth.", "celsius": [150, 250, 350, 450], "gas_pressure_Pa": 10, "log10_collisions_with_a_site_per_second": [4.4, 4.4, 4.3, 4.3], "the_whole_molecule": {"vibrations": "calculated", "entropy_of_adsorption_J_per_mol_K_at_250_C_and_1_bar": -202, "desorption": {"log10_prefactor_per_second_at_250_C": 18.7, "arrhenius_activation_energy_eV_at_250_C": {"r²SCAN+rVV10": 0.98, "rev-vdW-DF2": 0.78, "optB88-vdW": 1.04, "HSE06-D3(BJ)": 0.93, "ωB97M-V": 0.96}, "log10_rate_constant_per_second": {"r²SCAN+rVV10": [7.0, 9.2, 10.7, 11.8], "rev-vdW-DF2": [9.4, 11.2, 12.4, "at once"], "optB88-vdW": [6.3, 8.7, 10.3, 11.4], "HSE06-D3(BJ)": [7.6, 9.8, 11.2, 12.2], "ωB97M-V": [7.3, 9.5, 10.9, 12.0], "spread": [3.1, 2.5, 2.1, null]}}, "log10_share_of_sites_taken_if_it_did_not_react": {"r²SCAN+rVV10": [-2.6, -4.9, -6.4, -7.5], "rev-vdW-DF2": [-5.0, -6.9, -8.1, -8.9], "optB88-vdW": [-1.9, -4.4, -6.0, -7.1], "HSE06-D3(BJ)": [-3.2, -5.4, -6.9, -7.9], "ωB97M-V": [-2.9, -5.1, -6.6, -7.7], "spread": [3.1, 2.5, 2.1, 1.8]}}, "reactions": [{"equation": "Hacac → acac* + H*, by O–H scission", "note": "A constrained structure stands in for its transition state, so its rate is rough. By r²SCAN+rVV10 at 150 °C its product mostly falls back, so its rate rests on the assumed further step, and would be higher if that is quicker.", "vibrations": "calculated and estimated", "over_its_transition_state_from_the_bound_molecule": {"log10_prefactor_per_second_at_250_C": 13.0, "arrhenius_activation_energy_eV_at_250_C": {"r²SCAN+rVV10": 0.7, "rev-vdW-DF2": 0.62, "optB88-vdW": 0.65, "HSE06-D3(BJ)": 0.82, "ωB97M-V": 0.89}, "log10_rate_constant_per_second": {"r²SCAN+rVV10": [4.7, 6.2, 7.3, 8.1], "rev-vdW-DF2": [5.6, 7.0, 7.9, 8.7], "optB88-vdW": [5.2, 6.7, 7.7, 8.4], "HSE06-D3(BJ)": [3.3, 5.1, 6.4, 7.3], "ωB97M-V": [2.4, 4.4, 5.8, 6.8], "spread": [3.2, 2.6, 2.1, 1.9]}}, "log10_reverse_rate_constant_per_second": {"r²SCAN+rVV10": [2.1, 4.2, 5.6, 6.7], "rev-vdW-DF2": [3.5, 5.3, 6.5, 7.5], "optB88-vdW": [3.1, 5.0, 6.3, 7.3], "HSE06-D3(BJ)": [2.0, 4.1, 5.6, 6.6], "ωB97M-V": [0.4, 2.9, 4.5, 5.7], "spread": [3.1, 2.4, 2.0, 1.8]}, "log10_rate_of_first_reaching_its_product_per_site_per_second": {"r²SCAN+rVV10": [2.1, 1.4, 0.9, 0.6], "rev-vdW-DF2": [0.6, 0.1, -0.1, -0.3], "optB88-vdW": [3.2, 2.3, 1.7, 1.3], "HSE06-D3(BJ)": [0.1, -0.3, -0.5, -0.6], "ωB97M-V": [-0.4, -0.7, -0.8, -0.9], "spread": [3.6, 3.0, 2.5, 2.2]}, "log10_rate_per_site_per_second_if_it_were_the_only_reaction": {"r²SCAN+rVV10": [0.0, -2.8, -4.7, -6.1], "rev-vdW-DF2": [-2.9, -5.2, -6.7, -7.8], "optB88-vdW": [0.2, -2.7, -4.6, -6.0], "HSE06-D3(BJ)": [-2.0, -4.4, -6.0, -7.2], "ωB97M-V": [-1.0, -3.5, -5.3, -6.6], "spread": [3.1, 2.5, 2.1, 1.8]}}, {"equation": "OH* + Hacac → acac* + H₂O", "vibrations": "calculated and estimated", "over_its_transition_state_from_the_bound_molecule": {"log10_prefactor_per_second_at_250_C": 13.0, "arrhenius_activation_energy_eV_at_250_C": {"r²SCAN+rVV10": 1.36, "rev-vdW-DF2": 1.28, "optB88-vdW": 1.34, "HSE06-D3(BJ)": 1.28, "ωB97M-V": 1.42}, "log10_rate_constant_per_second": {"r²SCAN+rVV10": [-3.2, -0.1, 2.0, 3.5], "rev-vdW-DF2": [-2.2, 0.7, 2.7, 4.1], "optB88-vdW": [-2.9, 0.1, 2.2, 3.7], "HSE06-D3(BJ)": [-2.2, 0.7, 2.7, 4.1], "ωB97M-V": [-3.9, -0.7, 1.5, 3.1], "spread": [1.7, 1.4, 1.2, 1.0]}}, "log10_reverse_rate_constant_per_second": {"r²SCAN+rVV10": [9.8, 10.4, 10.9, 11.2], "rev-vdW-DF2": [9.6, 10.3, 10.7, 11.1], "optB88-vdW": [9.4, 10.1, 10.6, 10.9], "HSE06-D3(BJ)": [7.7, 8.7, 9.4, 9.9], "ωB97M-V": [8.4, 9.3, 9.9, 10.3], "spread": [2.1, 1.7, 1.5, 1.3]}, "desorption_of_its_by_product": {"log10_prefactor_per_second_at_250_C": 16.4, "arrhenius_activation_energy_eV_at_250_C": {"r²SCAN+rVV10": 0.63, "rev-vdW-DF2": 0.43, "optB88-vdW": 0.44, "ωB97M-V": 0.4}, "log10_rate_constant_per_second": {"r²SCAN+rVV10": [8.9, 10.4, 11.3, 12.0], "rev-vdW-DF2": [11.3, 12.3, 13.0, "at once"], "optB88-vdW": [11.1, 12.2, 12.8, "at once"], "HSE06-D3(BJ)": ["at once", "at once", "at once", "at once"], "ωB97M-V": [11.6, 12.6, "at once", "at once"]}}, "log10_chance_that_a_colliding_molecule_reacts_before_it_leaves": {"r²SCAN+rVV10": [-11.1, -9.7, -8.9], "rev-vdW-DF2": [-11.6, -10.5, -9.7, -9.1], "optB88-vdW": [-9.3, -8.6, -8.1, -7.7], "HSE06-D3(BJ)": [-9.8, -9.1, -8.5, -8.1], "ωB97M-V": [-11.2, -10.2, -9.4, -8.9]}, "log10_rate_per_site_per_second_if_it_were_the_only_reaction": {"r²SCAN+rVV10": [-6.7, -5.3, -4.5], "rev-vdW-DF2": [-7.2, -6.2, -5.4, -4.8], "optB88-vdW": [-4.9, -4.3, -3.8, -3.5], "HSE06-D3(BJ)": [-5.4, -4.7, -4.2, -3.8], "ωB97M-V": [-6.8, -5.8, -5.1, -4.6]}}]}, "notes_on_the_results": {"doubts": ["D3's coefficients for W switch near these structures, by a step of about 0.13 eV for each such atom, so HSE06-D3(BJ)'s values are less sure."]}, "run_times": ["placing of the adsorbate's starts, by geometry alone: 4 s on 4 vCPUs (AMD EPYC).", "relaxations with a learned potential, and not DFT, 2 runs (120 atoms): 2 to 38 s each on one shared H100.", "anneals by molecular dynamics, and relaxations with a learned potential, and not DFT, 3 runs (117 to 120 atoms): 26 to 62 s each on one shared H100.", "search for poses with the learned potential PET-MAD-S 1.6.0 and D3 (120 atoms): 1,049 s on 16 vCPUs (Intel Xeon).", "r²SCAN+rVV10 relaxation, with the learned potential PET-MAD choosing the steps, 14 runs (105 to 120 atoms): 43 to 649 s each on 16 vCPUs (AMD EPYC, Intel Xeon).", "r²SCAN+rVV10 single point, with a search for lower electronic states, 12 runs (105 to 120 atoms): 87 to 352 s each on 16 vCPUs (AMD EPYC).", "r²SCAN+rVV10 relaxation of a molecule in the DFT code, with the learned potential PET-MAD choosing the steps, 2 runs (3 to 15 atoms): 29 to 41 s each on 8 vCPUs (AMD EPYC).", "r²SCAN+rVV10 single point of a molecule in the DFT code, with a search for lower electronic states, 2 runs (3 to 15 atoms): 19 to 29 s each on 8 vCPUs (AMD EPYC).", "search for the step's paths with the learned potential PET-MAD and D3(BJ), 2 runs (120 atoms): 7,157 to 8,024 s each on 16 vCPUs (AMD EPYC).", "first guesses at the step's saddles with the learned potential PET-MAD and D3(BJ), 2 runs (120 atoms): 469 to 656 s each on 16 vCPUs (AMD EPYC).", "searches for saddles and their ends with a learned potential, and not DFT, 6 runs (120 atoms): 20 to 251 s each on one shared H100.", "turning groups about their bonds, with no energies, 2 runs: 2 to 3 s each on 4 vCPUs (AMD EPYC, Intel Xeon).", "checks of the proposed structures with the learned potential PET-MAD and D3(BJ), 2 runs (120 atoms): 813 to 904 s each on 8 vCPUs (AMD EPYC).", "r²SCAN+rVV10 search for saddles and their ends in the DFT code, with the learned potential PET-MAD choosing the steps, 2 runs (120 atoms): 2,823 to 13,491 s each on 16 vCPUs (AMD EPYC).", "search for the lowest product with the learned potential PET-MAD and D3(BJ) (120 atoms): 647 s on 16 vCPUs (Intel Xeon).", "r²SCAN+rVV10 search near a path's top in the DFT code, with the learned potential PET-MAD choosing the steps (120 atoms): 420 s on 16 vCPUs (AMD EPYC).", "rev-vdW-DF2 single point, with a search for lower electronic states, 4 runs (105 to 120 atoms): 56 to 200 s each on 16 vCPUs (AMD EPYC, Intel Xeon).", "optB88-vdW single point, with a search for lower electronic states, 4 runs (105 to 120 atoms): 71 to 106 s each on 16 vCPUs (AMD EPYC).", "HSE06-D3(BJ) single point, with a search for lower electronic states, 4 runs (105 to 120 atoms): 17 to 21 s each on one H200.", "ωB97M-V single point, with a search for lower electronic states, 4 runs (105 to 120 atoms): 51 to 66 s each on one H200.", "rev-vdW-DF2 single point of a molecule in the DFT code, with a search for lower electronic states, 2 runs (3 to 15 atoms): 14 to 19 s each on 8 vCPUs (AMD EPYC).", "optB88-vdW single point of a molecule in the DFT code, with a search for lower electronic states, 2 runs (3 to 15 atoms): 12 to 19 s each on 8 vCPUs (AMD EPYC).", "HSE06-D3(BJ) single point of a molecule in the DFT code, with a search for lower electronic states, 2 runs (3 to 15 atoms): 15 to 25 s each on 8 vCPUs (AMD EPYC).", "ωB97M-V single point of a molecule in the DFT code, with a search for lower electronic states, 2 runs (3 to 15 atoms): 41 to 61 s each on 8 vCPUs (AMD EPYC).", "rev-vdW-DF2 single points on 4 structures in the DFT code, with a search for lower electronic states (120 atoms): 376 s on 16 vCPUs (AMD EPYC).", "optB88-vdW single points on 4 structures in the DFT code, with a search for lower electronic states (120 atoms): 334 s on 16 vCPUs (AMD EPYC).", "HSE06-D3(BJ) single points on 4 structures in the DFT code, with a search for lower electronic states (120 atoms): 77 s on one H200.", "ωB97M-V single points on 4 structures in the DFT code, with a search for lower electronic states (120 atoms): 241 s on one H200.", "r²SCAN+rVV10 force constants by finite differences in the DFT code, 5 runs (105 to 120 atoms): 222 to 1,989 s each on 16 vCPUs (AMD EPYC, Intel Xeon).", "r²SCAN+rVV10 force constants by finite differences in the DFT code (15 atoms): 761 s on 8 vCPUs (Intel Xeon)."]}